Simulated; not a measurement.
{"formula": "La4GaAsSe2", "space_group": "P2/m", "property": "Bader charges", "method": {"name": "r²SCAN+rVV10, with Bader's analysis of the density", "program": "our DFT code", "known_error": "In our tests on over 100 crystals, our DFT code's and VASP's mean charges of an element differed by 0.01 e in the median, and by about 0.3 e at most, in perchlorates, where our DFT code's match a calculation with all the electrons."}, "notes": ["Sites are numbered by element in the order of the structure's list, and are given only where an element's atoms differ by 0.05 e or more.", "A Bader charge is not an oxidation state: in a salt it's usually smaller, and in an alloy it also counts how the atoms share the space.", "Our own script averages the atoms' charges, and gives any maximum of the density on a bond between two like atoms of a non-metal or metalloid to those atoms.", "Electrons between the atoms, as in an electride, count as an atom's unless the density has a maximum there."], "values": {"mean_charges_e": {"La": 1.56, "Ga": -1.67, "As": -1.75, "Se": -1.41}, "charges_of_unlike_sites_e": {"La1": 1.6, "La2": 1.52}, "mean_basin_volumes_Å3": {"La": 24.0, "Ga": 35.6, "As": 35.1, "Se": 34.1}}, "structure": {"cell": {"a": 7.596, "b": 4.293, "c": 7.608, "beta": 108.85}, "sites": [["La", "2m", 0.2413, 0, 0.7468], ["La", "2n", 0.2469, 0.5, 0.2509], ["Ga", "1a", 0, 0, 0], ["As", "1f", 0, 0.5, 0.5], ["Se", "1e", 0.5, 0.5, 0], ["Se", "1g", 0.5, 0, 0.5]], "relaxed_in": "r²SCAN+rVV10", "starting_structure": "a calculated one from the Alexandria database"}, "ground_state": {"method": "r²SCAN+rVV10", "program": "our DFT code", "energy_above_hull_meV_per_atom": 59, "magnetic_order": "none"}, "run_times": {"this_property": ["Our DFT code, r²SCAN+rVV10 single point with Bader charges (8 atoms, 384 k-points): 18 s on 16 vCPUs (AMD EPYC)."]}}